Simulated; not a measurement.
{"formula": "Tb(HCO2)3", "space_group": "R3m", "property": "Bader charges", "method": {"name": "r²SCAN, with Bader's analysis of the density", "program": "our DFT code", "known_error": "In our tests on ten compounds of lanthanides with 4f in the core, our DFT code's charge on the lanthanide was 0.03 to 0.08 e higher than VASP's, and no other element's differed by more."}, "notes": ["A Bader charge is not an oxidation state: in a salt it's usually smaller, and in an alloy it also counts how the atoms share the space.", "Our own script averages the atoms' charges, and gives any maximum of the density on a bond between two like atoms of a non-metal or metalloid to those atoms.", "The remaining notes are on the crystal's structure and ground state.", "Tb is calculated as trivalent, with its 4f electrons held in the core, so their moment and levels are left out. Its PAW file is pslibrary's, regenerated with an added f projector that was set by agreement with VASP.", "Tb's filled 4f level can really lie above the anions' bands, and narrow the gap greatly.", "The gap in r²SCAN is usually too narrow, unless a real 4f level lies inside it."], "values": {"mean_charges_e": {"Tb": 2.34, "H": 0.14, "C": 1.67, "O": -1.29}, "mean_basin_volumes_Å3": {"Tb": 13.7, "H": 4.2, "C": 5.7, "O": 13.3}}, "structure": {"cell": {"a": 10.377, "c": 3.968}, "sites": [["Tb", "3a", 0, 0, 0], ["H", "9b", 0.1614, 0.8386, 0.4752], ["C", "9b", 0.1797, 0.8203, 0.212], ["O", "9b", 0.1317, 0.8683, 0.9836], ["O", "9b", 0.2493, 0.7507, 0.1608]], "relaxed_in": "r²SCAN", "starting_structure": "a calculated one from the Materials Project"}, "ground_state": {"method": "r²SCAN", "program": "our DFT code", "energy_above_hull_meV_per_atom": 128, "magnetic_order_without_4f_moments": "none"}, "run_times": {"this_property": ["Our DFT code, r²SCAN single point with Bader charges (13 atoms, 432 k-points): 22 s on 4 vCPUs (AMD EPYC)."]}}